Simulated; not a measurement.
{"formula": "Cs2RbAlH6", "space_group": "Fm-3m", "property": "electric field gradients and quadrupole couplings", "method": {"name": "r²SCAN", "program": "dft", "known_error": "In our tests on 74 crystals, 83 quadrupole couplings of various elements lay typically 10% from the measured ones, and within 25% four times in five, though small ones can be far off."}, "notes": ["The gradients are for atoms at rest. Vzz is the tensor's principal value of largest size. A coupling is the size of eQVzz/h, for the isotope's tabulated quadrupole moment Q (Stone, IAEA, INDC(NDS)-0833, 2021).", "Our tests had no ²H.", "The remaining notes are on the crystal's structure and ground state.", "The gap in r²SCAN is typically 20 to 30% too narrow, by our tests."], "values": {"sites": {"Cs": {"Vzz_1e21_V_per_m2": 0.0}, "Rb": {"Vzz_1e21_V_per_m2": 0.0}, "Al": {"Vzz_1e21_V_per_m2": 0.0}, "H": {"Vzz_1e21_V_per_m2": 0.61, "asymmetry": 0.0, "Vzz_axis": "along ⟨100⟩ (towards a neighbouring Al)", "isotope": "2H", "quadrupole_coupling_size_MHz": 0.042, "highest_NQR_line_MHz": 0.032}}}, "structure": {"cell": {"a": 8.99}, "sites": [["Cs", "8c", 0.25, 0.25, 0.25], ["Rb", "4a", 0, 0, 0], ["Al", "4b", 0.5, 0.5, 0.5], ["H", "24e", 0.3027, 0, 0]], "relaxed_in": "r²SCAN", "starting_structure": "a calculated one from the Alexandria database"}, "ground_state": {"method": "r²SCAN", "program": "dft", "energy_above_hull_meV_per_atom": 0, "magnetic_order": "none"}, "notes_on_the_results": {"notes": ["Among the atoms of H, Vzz lies along 3 different directions."]}, "run_times": {"this_property": ["r²SCAN single point with electric field gradients (10 atoms, 6×6×6 k-mesh): 4 s on 4 vCPUs (AMD EPYC)."]}}